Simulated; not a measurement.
{"formula": "Li2AuSb", "space_group": "F-43m", "property": "band gap", "method": {"name": "HSE06, without phonons or spin–orbit coupling, but for the values that name the coupling", "program": "dft", "known_error": "In our tests HSE06 closed several narrow gaps, of up to 0.3 eV, and an optical one of 0.75 eV. A zero can also be false where the real crystal has a lower symmetry."}, "caution": "The crystal's structure or ground state is in some doubt; see the notes after the results.", "structure": {"cell": {"a": 6.554}, "sites": [["Li", "4a", 0, 0, 0], ["Li", "4c", 0.25, 0.25, 0.25], ["Au", "4b", 0.5, 0.5, 0.5], ["Sb", "4d", 0.75, 0.75, 0.75]], "relaxed_in": "r²SCAN", "starting_structure": "a measured one from the Crystallography Open Database"}, "values": {"band_gap_eV": 0.0, "band_gap_with_spin_orbit_eV": 0.0}, "ground_state": {"method": "r²SCAN", "program": "dft", "energy_above_hull_meV_per_atom": 6, "band_gap_eV": 0.0, "band_gap_with_spin_orbit_eV": 0.0, "magnetic_order": "none"}, "notes_on_the_results": {"notes": ["The valence and conduction bands overlap, by at least 0.04 eV.", "When HSE06 is made self-consistent with spin–orbit coupling, any gap is still under 0.05 eV.", "The remaining notes are on the crystal's structure and ground state.", "Its volume ends 5% larger than in the measured structure from which it began, which is beyond the usual error.", "Learned potentials relaxed some other structures of this formula and put them higher, and DFT didn't calculate them, so one may still be lower."]}, "run_times": {"this_property": ["HSE06 single point with band energies (4 atoms, 6×6×6 k-mesh, bands at 1 k-point): 13 s on 16 vCPUs (AMD EPYC).", "HSE06+SOC single point (4 atoms, 6×6×6 k-mesh): 27 s on 16 vCPUs (AMD EPYC).", "Together these used 11 vCPU-minutes."]}}